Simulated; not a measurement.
{"formula": "LaNi4Cu", "space_group": "Cmmm", "property": "relaxed structure and formation energy", "method": {"name": "r²SCAN", "program": "dft", "known_error": "On magnetic metals in our tests, it missed measured formation enthalpies by 0.08 eV per atom and volumes by 2% on average. Its competing phases and elements may have used any of our builds. Put on one zero, their energies agreed within 0.13 meV per atom in nine of ten, but about one magnetic run in fifty ended in another state."}, "notes": ["A learned potential took the relaxation's first steps, and DFT finished it. No distortion of lower symmetry was looked for, except any that an order of spins or orbitals brings, so the crystal may be unstable against one.", "The hull is built from a list of measured and predicted phases of these elements, in the same method. Most of those were relaxed by a learned potential and then loosely by DFT, which in a few left the potential's cell as it was.", "In our tests the cohesive energies of 22 transition metals missed by 0.4 eV per atom on average, and a compound carries its elements' errors in proportion.", "The states at the Fermi level are averaged over about 0.1 eV.", "A label such as Ni1 counts that element's sites, in the structure's order.", "The formation energy is relative to double hcp La, ferromagnetic fcc Ni and fcc Cu."], "caution": "Some of these results are doubtful; see the notes after them.", "structure": {"cell": {"a": 4.925, "b": 8.687, "c": 3.98}, "sites": [["La", "2a", 0, 0, 0], ["Ni", "4f", 0.25, 0.25, 0.5], ["Ni", "4i", 0, 0.3229, 0], ["Cu", "2c", 0.5, 0, 0.5]], "relaxed_in": "r²SCAN", "before_relaxation": {"source": "a guess, made by putting other elements into another crystal's structure, and relaxing or resizing it with learned potentials", "space_group": "Cmmm", "cell": {"a": 4.916, "b": 8.689, "c": 3.978}, "sites": [["La", "2a", 0, 0, 0], ["Ni", "4f", 0.25, 0.25, 0.5], ["Ni", "4i", 0, 0.3243, 0], ["Cu", "2c", 0.5, 0, 0.5]]}}, "values": {"formation_energy_eV_per_atom": -0.215, "energy_above_hull_meV_per_atom": 11, "cohesive_energy_eV_per_atom": 4.62, "band_gap_eV": 0.0, "states_at_fermi_level_per_eV_per_atom": 0.73, "unenhanced_sommerfeld_coefficient_mJ_per_K2_per_mol_of_atoms": 1.72, "density_g_per_cm3": 8.53, "volume_Å3_per_atom": 14.19, "magnetic_order": "ferromagnetic", "kind_of_order_is_decided_in_this_method": false, "net_moment_μB_per_formula_unit": 0.61, "dimensions_of_bonding": 3, "is_polar": false, "nearest_neighbours_Å": {"Ni–Ni": 2.42, "Ni–Cu": 2.5, "La–Ni": 2.8}, "neighbours": {"La": "14 Ni (2 at 2.80, 4 at 2.90 and 8 at 3.19 Å), 4 Cu at 3.17 Å and 2 La at 3.98 Å", "Ni1": "6 Ni (4 at 2.42 and 2 at 2.46 Å), 2 Cu at 2.50 Å and 4 La at 3.19 Å [icosahedron]", "Ni2": "7 Ni (4 at 2.42, 2 at 2.77 and 1 at 3.08 Å), 2 Cu at 2.52 Å and 3 La (1 at 2.80 and 2 at 2.90 Å)", "Cu": "8 Ni (4 at 2.50 and 4 at 2.52 Å) and 4 La at 3.17 Å [icosahedron]"}, "shortest_distances_of_other_pairs_Å": {"Cu–Cu": 3.98}, "lowest_mixture_of_other_formulas": [{"formula": "LaNi5", "space_group": "P6/mmm", "share_of_atoms": 0.6, "formation_energy_eV_per_atom": -0.235, "structure_is_from": "the Materials Project"}, {"formula": "La2Ni5Cu5", "space_group": "Pmmm", "share_of_atoms": 0.4, "formation_energy_eV_per_atom": -0.212, "structure_is_from": "the Materials Project"}], "energy_above_that_mixture_meV_per_atom": 11}, "measured": ["Measured on LaNi4Cu (Haucke compound, P6/mmm): Sommerfeld coefficient 5.3 mJ/(K²·mol of atoms) (polycrystal, low-temperature calorimetry).", "Measured on LaNi4Cu (Haucke compound, P6/mmm): band gap 0 eV (a metal, no gap).", "Measured on LaNi4Cu (P6/mmm): formation enthalpy -34.2 kcal/mol, or -0.247 eV/atom (298 K, aluminum solution calorimetry).", "Measured on LaNi4Cu (P6/mmm): formation enthalpy -143.1 kJ/mol, or -0.2472 eV/atom (298 K).", "Measured on LaNi4Cu (P6/mmm): formation enthalpy -143.1 kJ/mol (298 K)."], "notes_on_the_results": {"notes": ["Another structure of this formula, one from the Materials Project in space group P-6m2, lies 9 meV per atom below the crystal. That structure has a formation energy of −0.224 eV per atom and 14.2 Å³ per atom, and is listed with 6 atoms in its primitive cell. On its own mesh of k-points, that structure's gap is zero in r²SCAN.", "The relaxed crystal is itself among the listed phases, one built by analogy with a form of NdNi₄Cu.", "The magnetic order is undecided, since the lowest states are too close to rank with confidence. DFT often gives a metal weak moments that the real one lacks, so this one's may not be real."]}, "run_times": {"relaxation_and_ground_state": ["The learned potential PET-OMat, first guess at the structure, which DFT may not use (6 atoms): 8 s on 4 vCPUs (AMD EPYC).", "r²SCAN single point, 13 runs: from 7 s (6 atoms, 360 k-points, light settings) to 94 s (12 atoms, 180 k-points, spin-polarised, light settings) on 4 vCPUs (AMD EPYC), summing to 6.8 min.", "r²SCAN relaxation (6 atoms, 504 k-points, spin-polarised, 5 steps): 16 s on 16 vCPUs (AMD EPYC).", "r²SCAN single point with band energies (6 atoms, 1,100 k-points, bands at 393 k-points, spin-polarised): 21 s on 16 vCPUs (AMD EPYC).", "Together these used 38 vCPU-minutes."]}}